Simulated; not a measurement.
{"formula": "La5O4(TeO3)2Br3", "space_group": "C2/m", "property": "relaxed structure and formation energy", "method": {"name": "r²SCAN", "program": "dft", "known_error": "On oxides and halides in our tests, it missed measured formation enthalpies by 0.07 eV per atom and volumes by 1% on average. Its competing phases and elements may have used any of our builds. Put on one zero, their energies agreed within 0.13 meV per atom in nine of ten, but about one magnetic run in fifty ended in another state."}, "notes": ["A learned potential took the relaxation's first steps, and DFT finished it. No distortion of lower symmetry was looked for, except any that an order of spins or orbitals brings, so the crystal may be unstable against one.", "The values with spin–orbit coupling rest on a further run, with no atom moved. All the others leave it out.", "The hull is built from a list of measured and predicted phases of these elements, in the same method. Most of those were relaxed by a learned potential and then loosely by DFT, which in a few left the potential's cell as it was.", "A label such as La1 counts that element's sites, in the structure's order.", "Our list of phases has no other structure of this formula, so none was compared.", "The gap in r²SCAN is typically 20 to 30% too narrow, by our tests."], "structure": {"cell": {"a": 13.117, "b": 5.753, "c": 10.514, "beta": 93.84}, "sites": [["La", "2a", 0, 0, 0], ["La", "4i", 0.2962, 0, 0.104], ["La", "4i", 0.3857, 0, 0.7699], ["Te", "4i", 0.0726, 0, 0.6834], ["Br", "2d", 0, 0.5, 0.5], ["Br", "4i", 0.1812, 0, 0.3673], ["O", "4i", 0.2082, 0, 0.7437], ["O", "8j", 0.0391, 0.2394, 0.798], ["O", "8j", 0.1488, 0.2533, 0.0573]], "relaxed_in": "r²SCAN", "before_relaxation": {"source": "a guess, made by putting other elements into another crystal's structure, and relaxing or resizing it with learned potentials", "space_group": "C2/m", "cell": {"a": 13.082, "b": 5.751, "c": 10.651, "beta": 91.47}, "sites": [["La", "2a", 0, 0, 0], ["La", "4i", 0.2929, 0, 0.103], ["La", "4i", 0.3936, 0, 0.7742], ["Te", "4i", 0.0832, 0, 0.6862], ["Br", "2d", 0, 0.5, 0.5], ["Br", "4i", 0.1703, 0, 0.3621], ["O", "4i", 0.217, 0, 0.7492], ["O", "8j", 0.0452, 0.2396, 0.7998], ["O", "8j", 0.147, 0.2536, 0.0554]]}}, "values": {"formation_energy_eV_per_atom": -2.832, "energy_above_hull_meV_per_atom": 0, "cohesive_energy_eV_per_atom": 5.66, "band_gap_eV": 3.99, "gap_is_direct": false, "least_direct_gap_eV": 4.02, "density_g_per_cm3": 5.66, "volume_Å3_per_atom": 19.79, "magnetic_order": "none", "formation_energy_with_spin_orbit_eV_per_atom": -2.826, "band_gap_with_spin_orbit_eV": 3.91, "least_direct_gap_with_spin_orbit_eV": 3.95, "dimensions_of_bonding": 3, "is_polar": false, "nearest_neighbours_Å": {"Te–O": 1.85, "La–O": 2.33, "La–Br": 3.24}, "neighbours": {"La1": "8 O (4 at 2.48 and 4 at 2.61 Å) [LaO₈ cube]", "La2": "8 O (4 at 2.36 to 2.44, 2 at 2.77 and 2 at 3.29 Å) and 1 Br at 3.24 Å [1 more O at 3.88 Å]", "La3": "5 O (1 at 2.33, 2 at 2.37 and 2 at 2.51 Å) and 3 Br (1 at 3.30 and 2 at 3.31 Å) [LaO₅Br₃ square antiprism]", "Te": "3 O (1 at 1.85 and 2 at 1.90 Å) [TeO₃ trigonal pyramid]", "Br1": "2 La at 3.30 Å (180° apart)", "Br2": "3 La (1 at 3.24 and 2 at 3.31 Å)", "O1": "1 Te at 1.85 Å and 3 La (1 at 2.33 and 2 at 3.29 Å)", "O2": "1 Te at 1.90 Å and 3 La (1 at 2.51, 1 at 2.61 and 1 at 2.77 Å)", "O3": "4 La at 2.36 to 2.48 Å"}, "shortest_distances_of_other_pairs_Å": {"La–La": 3.76}, "lowest_mixture_of_other_formulas": [{"formula": "LaOBr", "space_group": "P4/nmm", "share_of_atoms": 0.45, "formation_energy_eV_per_atom": -3.295, "structure_is_from": "the Materials Project"}, {"formula": "La2TeO6", "space_group": "P2_12_12_1", "share_of_atoms": 0.36, "formation_energy_eV_per_atom": -2.741, "structure_is_from": "the Materials Project"}, {"formula": "La2Te4O11", "space_group": "C2/c", "share_of_atoms": 0.17, "formation_energy_eV_per_atom": -1.98, "structure_is_from": "the Materials Project"}, {"formula": "Te", "share_of_atoms": 0.02}], "energy_above_that_mixture_meV_per_atom": -26}, "notes_on_the_results": {"notes": ["Through its 8 O, La1 shares edges with 10 La and 2 Te. Through its 1 Br and 8 O, La2 shares faces with 2 La, edges with 7 La and 2 Te, and corners with 2 La. Through its 3 Br and 5 O, La3 shares faces with 2 La, edges with 4 La, and corners with 3 La and 3 Te. Through its 3 O, Te shares edges with 3 La, and corners with 3 La.", "The formation energy is relative to double hcp La, trigonal Te, solid Br₂ and O₂ molecules.", "No moments survive from a start with parallel spins.", "The band gap is indirect, from the zone-boundary point k = (1, 0, 0) to a point near k = (0.03, 0.51, −0.5). The least direct gap lies at the zone-boundary point k = (0.5, 0.5, −0.5). Here k is in the reciprocal axes of the conventional cell."]}, "run_times": {"relaxation_and_ground_state": ["The learned potential PET-MAD, first guess at the structure, which DFT may not use (20 atoms): 14 s on 4 vCPUs (AMD EPYC).", "r²SCAN single point, 2 runs (20 atoms): 9 s (16 k-points) and 37 s (30 k-points, spin-polarised) on 4 vCPUs.", "r²SCAN single point (20 atoms, 108 k-points): 16 s on 16 vCPUs (Intel Xeon).", "r²SCAN relaxation (20 atoms, 30 k-points, 8 steps): 26 s on 16 vCPUs (Intel Xeon).", "r²SCAN single point with band energies, 2 runs (20 atoms, 30 k-points): 8 s (bands at 66 k-points) and 24 s (bands at 83 k-points) on 16 vCPUs.", "r²SCAN+SOC single point with band energies (20 atoms, 16 k-points, bands at 10 k-points): 57 s on 16 vCPUs (Intel Xeon).", "Together these used 39 vCPU-minutes."]}}